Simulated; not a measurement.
{"formula": "C2H2F5N3S", "space_group": "P2_1/c", "property": "effective masses", "method": {"name": "r²SCAN+rVV10 without spin–orbit coupling or phonons, as the bare bands' conductivity masses, averaged over each edge's carriers at 300 K", "program": "The DFT code and BoltzTraP2 26.3.1"}, "notes": ["A carrier's mass is the harmonic mean over directions.", "The distance to the next band is the least at one k-point, among the states within 0.1 eV of the edge.", "A density-of-states mass gives the effective density of states at 300 K, and can lie under the conductivity mass where a band isn't parabolic.", "The remaining notes are on the crystal's structure and ground state.", "In a crystal of molecules, the gap in r²SCAN+rVV10 was typically 35 to 45% narrower than by G₀W₀ in our tests."], "caution": "Some of these results are doubtful; see the notes after them.", "values": {"electron_mass_mₑ": 2.0, "electron_masses_by_direction_mₑ": {"along b": 1.8, "at 2° from the normal to the ab plane": 1.8, "at 2° from a": 2.6}, "electron_density_of_states_mass_mₑ": 1.8, "effective_density_of_conduction_states_at_300_K_per_cm3": 6.1e+19, "conduction_bottom_at": "Γ", "distance_to_the_next_conduction_band_eV": 0.19, "hole_mass_mₑ": 14, "hole_masses_by_direction_mₑ": {"along b": 6.7, "at 10° from the normal to the bc plane": 23, "at 10° from c": 49}, "hole_density_of_states_mass_mₑ": 9.8, "effective_density_of_valence_states_at_300_K_per_cm3": 7.8e+20, "valence_top_at": "Γ", "distance_to_the_next_valence_band_eV": 0.0}, "structure": {"cell": {"a": 10.273, "b": 6.05, "c": 9.976, "beta": 113.81}, "sites": [["C", "4e", 0.2076, 0.1263, 0.0401], ["C", "4e", 0.2114, 0.0537, 0.1721], ["H", "4e", 0.0742, 0.1171, 0.4114], ["H", "4e", 0.264, 0.0799, 0.9742], ["N", "4e", 0.0553, 0.1876, 0.6036], ["N", "4e", 0.1088, 0.2146, 0.5028], ["N", "4e", 0.1178, 0.1696, 0.2079], ["S", "4e", 0.3176, 0.6574, 0.788], ["F", "4e", 0.1839, 0.743, 0.3114], ["F", "4e", 0.2867, 0.6784, 0.1533], ["F", "4e", 0.3539, 0.5056, 0.9294], ["F", "4e", 0.4125, 0.6524, 0.3943], ["F", "4e", 0.457, 0.5725, 0.771]], "relaxed_in": "r²SCAN+rVV10", "starting_structure": "a measured one from the Crystallography Open Database"}, "ground_state": {"method": "r²SCAN+rVV10", "program": "dft", "energy_above_hull_meV_per_atom": 364, "magnetic_order": "none"}, "notes_on_the_results": {"on_the_method": {"known_error": "We have no test on crystals of molecules or on bands as narrow as its holes', whose masses depend strongly on the functional, and whose real carriers often hop as small polarons."}}, "run_times": {"this_property": ["r²SCAN+rVV10 single point with band energies, 5 runs (52 atoms, 16 k-points): from 19 s (bands at 181 k-points) to 3.1 min (bands at 320 k-points) on 16 vCPUs, summing to 6.2 min.", "BoltzTraP2, band interpolation and Boltzmann transport (52 atoms, 12 bands, 298 irreducible k-points): 4 s on 4 vCPUs (AMD EPYC).", "Together these used 1.7 vCPU-hours."]}}